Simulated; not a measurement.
{"formula": "CsGeCl3", "space_group": "R3m", "property": "an insulator's gap by self-consistent GW, with excitons in the screening", "method": {"name": "QSGW with the vertex, starting from the crystal as relaxed in r²SCAN+rVV10", "program": "VASP 6.6.1; our DFT code", "as_run": ["QSGW with the vertex, by VASP on top of our DFT code's G₀W₀, on the structure that r²SCAN+rVV10 relaxed in our DFT code, without spin–orbit coupling or phonons. Starting from HSE06, the levels and orbitals are iterated in both G and the screening, first plainly and then with the attraction between electrons and holes in the screening."], "by_quantity": ["band gap, least direct gap: QSGW with the vertex"], "in_general": "Quasiparticle self-consistent GW, with a vertex that adds the attraction between electrons and holes to its screening, and so removes most of plain QSGW's excess. A like method missed measured gaps by 0.3 eV on average over 101 crystals (Großmann and colleagues, 2025). Spin–orbit coupling and phonons, which both narrow gaps, are left out. Our DFT code calculates the first step and VASP the further cycles. Our own scripts extrapolate the first step in plane waves and k-points, add the cycles' change, corrected for their coarse mesh, and interpolate onto denser bands.", "caveats": ["The vertex's step is from 16 k-points, with 17 filled bands and 36 empty ones. The numerical error is about ±0.24 eV, its largest part from the vertex's bands and cycles."]}, "notes": ["QSGW with the vertex, by VASP on top of our DFT code's G₀W₀, on the structure that r²SCAN+rVV10 relaxed in our DFT code, without spin–orbit coupling or phonons. Starting from HSE06, the levels and orbitals are iterated in both G and the screening, first plainly and then with the attraction between electrons and holes in the screening.", "The attraction between electrons and holes makes the electrons screen more strongly, and that is what narrows the gap."], "structure": {"cell": {"a": 7.573, "c": 9.294}, "sites": [["Cs", "3a", 0, 0, 0], ["Ge", "3a", 0, 0, 0.4859], ["Cl", "9b", 0.1534, 0.8466, 0.3485]], "relaxed_in": "r²SCAN+rVV10", "starting_structure": "a calculated one from the Materials Project"}, "values": {"band_gap_by_QSGW_with_the_vertex_in_eV": 3.64, "least_direct_gap_by_QSGW_with_the_vertex_in_eV": 3.64}, "notes_on_the_results": {"notes": ["Band gap by QSGW with the vertex: 3.64 eV, direct, at the zone-boundary point k = (0, 0, 1.5). Here k is in the reciprocal axes of the conventional cell.", "Between the two edge states HSE06 gives a gap of 2.44 eV, one step of GW from it gives 3.53, QSGW gives 4.04 and QSGW with the vertex gives 3.64."], "on_the_method": {"uncertainty_of_the_calculation": {"band gap": "0.24 eV"}}}, "run_times": {"this_calculation": ["Our DFT code, G₀W₀@HSE06 quasiparticle energies with their ground state, 2 runs (5 atoms, 371 bands, 100 eV screening cutoff): 20 s (16 k-points) and 31 s (32 k-points) on 4 vCPUs (AMD EPYC).", "Our DFT code, G₀W₀@HSE06 quasiparticle energies with their ground state (5 atoms, 80 k-points, 371 bands, 100 eV screening cutoff): 50 s on 16 vCPUs (Intel Xeon).", "Our DFT code, G₀W₀@r²SCAN quasiparticle energies with their ground state, 3 runs (5 atoms, 2 k-points): from 4 s (371 bands, 100 eV screening cutoff) to 31 s (1,487 bands, 260 eV screening cutoff) on 4 vCPUs (AMD EPYC), summing to 48 s.", "Our DFT code, G₀W₀@r²SCAN quasiparticle energies with their ground state (5 atoms, 2 k-points, 2,817 bands, 400 eV screening cutoff): 44 s on 16 vCPUs (Intel Xeon).", "Our DFT code, r²SCAN+rVV10 single point with band energies, 2 runs (5 atoms, 54 k-points): 4 s (bands at 10 k-points) and 4 s (bands at 2 k-points) on 4 vCPUs."]}}